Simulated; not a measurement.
{"formula": "Na3CrNp2N6", "space_group": "C2/m", "property": "relaxed structure and formation energy", "method": {"name": "r²SCAN", "program": "dft", "known_error": "On compounds of Pa to Cm in our tests, with or without rVV10, it missed over 50 measured formation enthalpies by 0.07 to 0.08 eV per atom and 147 volumes by 2.2% on average. Its competing phases and elements may have used any of our builds."}, "notes": ["A learned potential took the relaxation's first steps, and DFT finished it. No distortion of lower symmetry was looked for, except any that an order of spins or orbitals brings, so the crystal may be unstable against one.", "The values with spin–orbit coupling rest on a further run, with no atom moved and the spins started along c. All the others leave it out. With Pa to Cm we haven't tested the coupling's effect on the formation energy against measurement, and it can differ much between functionals and between programs.", "In our tests the cohesive energies of 22 transition metals missed by 0.4 eV per atom on average, and a compound carries its elements' errors in proportion.", "In our tests the cohesive energies of Th to Cm missed by up to 1 eV per atom.", "A label such as Na1 counts that element's sites, in the structure's order.", "Our list of phases has no other structure of this formula, so none was compared.", "A partly filled 5f shell has several states in r²SCAN, and a calculation can end in one that is up to 0.1 eV per atom above the lowest, with another gap and another ranking of the magnetic orders.", "The moments on neptunium are the spins alone, without the orbital moment, which opposes the spin and is usually as large or larger. The real moments on neptunium, and their order, may be quite different, or they may vanish.", "Neptunium has no stable isotope, so this crystal is radioactive.", "r²SCAN can choose the wrong magnetic order, or give one to a crystal that really has none."], "caution": "Some of these results are doubtful; see the notes after them.", "structure": {"cell": {"a": 5.678, "b": 9.885, "c": 5.894, "beta": 108.32}, "sites": [["Na", "2a", 0, 0, 0], ["Na", "4g", 0, 0.3418, 0], ["Cr", "2d", 0, 0.5, 0.5], ["Np", "4h", 0, 0.1665, 0.5], ["N", "4i", 0.2298, 0, 0.6876], ["N", "8j", 0.2293, 0.3341, 0.6875]], "relaxed_in": "r²SCAN", "before_relaxation": {"source": "a calculated one from the Alexandria database", "space_group": "C2/m", "cell": {"a": 5.71, "b": 9.912, "c": 5.947, "beta": 108.35}, "sites": [["Na", "2a", 0, 0, 0], ["Na", "4g", 0, 0.3415, 0], ["Cr", "2d", 0, 0.5, 0.5], ["Np", "4h", 0, 0.1667, 0.5], ["N", "4i", 0.2299, 0, 0.6856], ["N", "8j", 0.2275, 0.3344, 0.6855]]}}, "values": {"formation_energy_eV_per_atom": -0.92, "energy_above_hull_meV_per_atom": 40, "cohesive_energy_eV_per_atom": 4.6, "band_gap_eV": 0.87, "gap_is_direct": false, "least_direct_gap_eV": 1.02, "density_g_per_cm3": 7.18, "volume_Å3_per_atom": 13.09, "magnetic_order": "ferromagnetic", "kind_of_order_is_decided_in_this_method": false, "net_moment_μB_per_formula_unit": 5.0, "formation_energy_with_spin_orbit_eV_per_atom": -0.968, "band_gap_with_spin_orbit_eV": 0.97, "dimensions_of_bonding": 3, "is_polar": false, "nearest_neighbours_Å": {"Cr–N": 2.15, "Np–N": 2.16, "Na–N": 2.53}, "neighbours": {"Na1": "6 N (2 at 2.57 and 4 at 2.58 Å) [NaN₆ octahedron, angles 79 to 101°]", "Na2": "6 N (2 at 2.53, 2 at 2.57 and 2 at 2.65 Å) [NaN₆ octahedron, angles 78 to 104°]", "Cr": "6 N (2 at 2.15 and 4 at 2.17 Å) and 6 Np (4 at 3.28 and 2 at 3.30 Å) [CrN₆ octahedron, angles 81 to 99°]", "Np": "6 N (2 at 2.16, 2 at 2.17 and 2 at 2.18 Å), 3 Cr (2 at 3.28 and 1 at 3.30 Å) and 3 Np (2 at 3.28 and 1 at 3.29 Å) [NpN₆ octahedron, angles 81 to 99°]", "N1": "1 Cr at 2.15 Å, 2 Np at 2.17 Å and 3 Na (2 at 2.53 and 1 at 2.57 Å)", "N2": "2 Np at 2.16 and 2.18 Å, 1 Cr at 2.17 Å and 3 Na (1 at 2.57, 1 at 2.58 and 1 at 2.65 Å)"}, "shortest_distances_of_other_pairs_Å": {"Na–Na": 3.13, "Na–Cr": 3.34, "Na–Np": 3.38}, "lowest_mixture_of_other_formulas": [{"formula": "NaNpN2", "space_group": "C2/m", "share_of_atoms": 0.667, "formation_energy_eV_per_atom": -1.157, "structure_is_from": "OQMD"}, {"formula": "Na4Cr2N5", "space_group": "P2_1/c", "share_of_atoms": 0.229, "formation_energy_eV_per_atom": -0.51, "structure_is_from": "our own calculations"}, {"formula": "CrN", "space_group": "Fm-3m", "share_of_atoms": 0.083, "formation_energy_eV_per_atom": -0.862, "structure_is_from": "the Materials Project"}, {"formula": "N2", "space_group": "Pa-3", "share_of_atoms": 0.021, "formation_energy_eV_per_atom": -0.016, "structure_is_from": "the Materials Project"}], "energy_above_that_mixture_meV_per_atom": 40}, "notes_on_the_results": {"notes": ["The hull is built from a list of measured and predicted phases of these elements, in the same method. Most of those were relaxed by a learned potential and then loosely by DFT, which in a few left the potential's cell as it was. Where a further search of such a phase's structure and magnetic order ended lower and lowers the hull, that result counts.", "Another state ties with parallel spins, which are shown by convention.", "Through its 6 N, each Na shares edges with 6 Na, 2 Cr and 4 Np, and corners with 2 Cr and 4 Np. Through its 6 N, Cr shares edges with 6 Na and 6 Np, and corners with 6 Na. Through its 6 N, Np shares edges with 6 Na, 3 Cr and 3 Np, and corners with 6 Na.", "The formation energy is relative to bcc Na, antiferromagnetic bcc Cr, α-Np and N₂ molecules.", "The magnetic order is undecided, since the lowest states are too close to rank with confidence.", "The gap depends on the order: in r²SCAN and on the same k-points, another state, with opposed spins and no net moment, has a gap that is 0.09 eV wider.", "The band gap is indirect, from a point near k = (0.68, 0, −0.46) to Γ. Both edges of the gap belong to the majority spin. The least direct gap within one spin lies at Γ. r²SCAN puts the filled 5f levels of neptunium too high and the empty ones too low, so the real gap may be much wider than r²SCAN's. Here k is in the reciprocal axes of the conventional cell."]}, "run_times": {"relaxation_and_ground_state": ["The learned potential PET-OMat, first guess at the structure, which DFT may not use (12 atoms): 17 s on 4 vCPUs (Intel Xeon).", "r²SCAN single point, 10 runs (12 atoms): from 28 s (90 k-points, light settings) to 69 s (90 k-points, spin-polarised, light settings) on 4 vCPUs (Intel Xeon), summing to 7.7 min.", "r²SCAN single point, 28 runs (spin-polarised): from 11 s (24 atoms, 45 k-points, light settings) to 2.8 min (48 atoms, 24 k-points, light settings) on 16 vCPUs (Intel Xeon), summing to 19 min.", "r²SCAN relaxation, 2 runs (12 atoms, spin-polarised): 24 s (5×5×5 k-mesh, 2 steps) and 1.9 min (4×4×4 k-mesh, 14 steps) on 16 vCPUs (Intel Xeon).", "r²SCAN single point with band energies, 2 runs (12 atoms, 294 k-points, spin-polarised): 40 s (bands at 15 k-points) and 55 s (bands at 224 k-points) on 16 vCPUs (Intel Xeon).", "r²SCAN single point with band energies (12 atoms, 90 k-points, bands at 15 k-points, spin-polarised): 70 s on 4 vCPUs (Intel Xeon).", "r²SCAN+SOC single point with band energies (12 atoms, 90 k-points, bands at 15 k-points): 2.0 min on 16 vCPUs (Intel Xeon).", "Together these used 7.1 vCPU-hours."]}}